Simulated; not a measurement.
{"film": "amorphous Ga–Zn oxide (Ga:Zn = 1:5)", "defect": "an oxygen vacancy", "method": "Plane-wave PAW DFT in VASP 6.6.1, with the potentials In_d, Ga_d_GW, Zn, O and H, at 450 eV, in a periodic amorphous cell of about 72 metal atoms, made self-consistent at the one k-point (¼, ¼, ¼). Each run begins with a rough one in PBEsol, which in a charged cell gives a BRMIX warning, as it starts from neutral atoms. Every run is a single point at a structure that r²SCAN relaxed in our DFT code, in a cell that a learned potential had quenched. A defect's structure is a minimum from a search about one site. It needn't be the lowest there, nor its charge the stable one. The cell has one defect for about 100 O, and a uniform background cancels any charge. Its O are matched to the perfect film's by the least movement, which also names any vacant site, and a distance from the defect is from the nearest of that site and its H. r²SCAN and LAK are meta-GGAs, and HSE06 is a screened hybrid. A quadrupole coupling, as NMR sees it, is C_Q = eQV_zz/h, where V_zz is the largest principal value in size of the electric field gradient at the nucleus, with the atoms at rest and no spin. η is that tensor's asymmetry, from 0 to 1, and near 1 the sign of C_Q means little. Q is 2.85783 for ²H, −25.58 for ¹⁷O, 772 for ¹¹⁵In, 107 for ⁷¹Ga and 122 for ⁶⁷Zn, in mb (Pyykkö, Mol. Phys. 116, 1328, 2018), the last good to 8%. The cores are frozen, so their polarisation is left out. The atoms described are any H, any hydroxyl's O, the nearest metal to any H on metal and, where electrons are trapped, the nearby metal or pair of metals whose spheres gain most s electrons in r²SCAN. Beside an H, those must also match the metals that hold the electrons in our DFT code. If that leaves no O or no metal, the most changed one is added, which is that within 4 Å whose 1s level the defect moves most, up or down. In, Ga and Zn count as bonded to O within 2.65, 2.35 and 2.5 Å, and to H within 2.45, 2.2 and 2.25, and H to O within 1.3.", "film's_making": "The film is modelled by 7 cubic, periodic and stoichiometric cells of 150 atoms, with no surface and no hydrogen of their own. A learned potential cooled each from a melt, at 30 K/ps from 1,900 to 700 K, at no pressure. Most compositions were cooled more slowly, but those like this one then tend to crystallise. 1 more of this film's cells was dropped for beginning to crystallise. r²SCAN relaxed the cells to zero pressure, though a cube keeps a shear stress of about 1 GPa, and aged them: it put a vacancy (neutral, and +2) or a proton at each O, or a hydride beside each metal atom, relaxed, undid that and relaxed again, and kept any form that was over 0.04 eV lower with no O–O or metal–metal bond. A wider search can still find lower ones. A sputtered or ALD film isn't made so, and its structure may differ.", "known_errors": "Against PySCF's r²SCAN with all electrons in 11 small molecules, the gradients at In, Ga and Zn were on average 10 to 12% too small with the usual potentials, and 2 to 4% with semicore ones, which free the next s and p shells. With either they were about 4% too small at O, and 3% too large at H. In four cells of amorphous InGaZnO₄, semicore potentials raised In's by 10%, Ga's by 9% and Zn's by 4%. No value here is corrected for that. In five defects' cells with the usual potentials, a cutoff of 600 eV or four k-points moved an element's in r²SCAN by under 1% on average. No larger cell was tried, and no second code has repeated a film.", "lab_check": "Against seven measured couplings of Zn, Ga and O in crystalline oxides and hydroxides, r²SCAN's median miss was 20%, which misses our bar of 15%, LAK's 20% and HSE06's 18%. r²SCAN's were 20 to 26% too small at three Ga, 43% at the one Zn, and up to 17% too large at three O. With semicore potentials, which we tried afterwards, its median miss was 18%. We found none at In or H, or in a film.", "series": "Quadrupole couplings: oxygen vacancies in amorphous Ga–Zn oxide (Ga:Zn = 1:5)", "cell": {"name": "cell 3, site 84", "atoms_with_no_defect": "Ga12 Zn60 O78", "side_Å": 12.41, "film's_density_g/cm³": 5.27}, "charge": "0", "metals_about_the_vacant_site_in_the_perfect_film": "Ga2Zn", "atoms_within_4_Å_of_the_defect_or_described_below,_by_their_numbers_in_this_cell,_xyz_in_Å": "the vacant site: 0.00 0.00 0.00; Ga 9: -1.26 -0.29 0.68; Ga 4: 0.26 -0.49 -1.36; Zn 31: 1.53 1.20 0.81; O 132: 0.88 1.00 -2.33; O 94: -0.86 -1.56 2.03; O 91: -1.96 1.21 1.54; O 108: 1.62 -1.80 -1.43; O 106: 0.73 0.81 2.61; O 114: -2.90 -0.52 -0.28; O 112: -1.14 -0.81 -2.62; O 90: 2.96 -0.08 0.46; Zn 59: 2.22 -1.97 0.47; O 86: 1.33 2.99 0.18; Zn 54: 0.61 2.89 -1.65; Ga 3: 0.55 -1.04 3.20; Ga 5: -2.89 -0.44 -2.10; Zn 20: -1.04 1.53 3.19; O 142: 2.18 -1.61 2.58; Zn 42: -1.05 1.28 -3.53; Zn 24: -3.75 1.00 0.57", "nuclei": [{"nucleus": "¹⁷O of atom 90", "is": "the most changed O within 4 Å", "neighbours_(and_how_many_O_each_metal_has)": "Zn at 1.95 Å (3 O), Zn at 1.97 Å (4 O), Zn at 2.02 Å (4 O), Zn at 2.02 Å (4 O)", "from_the_defect_Å": 2.99, "in_the_perfect_film": "Zn at 1.95 Å (4 O), Zn at 2.00 Å (4 O), Zn at 2.01 Å (4 O), Zn at 2.02 Å (4 O)", "moved_from_there_Å": 0.03, "in_the_perfect_film_in_r²SCAN": {"C_Q_MHz": 2.12, "η": 0.06}, "C_Q_MHz": {"r²SCAN": 2.68, "LAK": 2.63, "HSE06": 2.69}, "η": {"r²SCAN": 0.55, "LAK": 0.59, "HSE06": 0.54}}, {"nucleus": "⁷¹Ga of atom 4", "is": "a metal with a share of the trapped electrons", "neighbours": "O at 1.88, 1.90 and 1.91 Å; nearest metal Ga at 2.55 Å", "from_the_defect_Å": 1.47, "in_the_perfect_film": "O at 1.82, 1.84, 1.84 and 1.85 Å; nearest metal Zn at 3.05 Å", "moved_from_there_Å": 0.36, "s_electrons_gained_in_r²SCAN": 0.08, "in_the_perfect_film_in_r²SCAN": {"C_Q_MHz": -7.5, "η": 0.56}, "C_Q_MHz": {"r²SCAN": -13.6, "LAK": -14.6, "HSE06": -14.3}, "η": {"r²SCAN": 0.78, "LAK": 0.72, "HSE06": 0.79}}, {"nucleus": "⁷¹Ga of atom 9", "is": "a metal with a share of the trapped electrons", "neighbours": "O at 1.86, 1.90 and 1.92 Å; nearest metal Ga at 2.55 Å", "from_the_defect_Å": 1.46, "in_the_perfect_film": "O at 1.84, 1.84, 1.86 and 1.86 Å; nearest metal Zn at 2.84 Å", "moved_from_there_Å": 0.4, "s_electrons_gained_in_r²SCAN": 0.07, "in_the_perfect_film_in_r²SCAN": {"C_Q_MHz": 13.6, "η": 0.88}, "C_Q_MHz": {"r²SCAN": 16.8, "LAK": -17.7, "HSE06": -17.5}, "η": {"r²SCAN": 1.0, "LAK": 0.93, "HSE06": 0.96}}], "other_atoms_within_4_Å": {"columns": "the atom (and its neighbours), its distance from the defect in Å, C_Q in MHz in the perfect film in r²SCAN, the same here in r²SCAN, LAK and HSE06, and η here in r²SCAN", "rows": ["Zn 31 (3 O, was 4 O) 2.11 -14.3 39.8 40.5 40.2 0.44", "O 132 (GaZn3) 2.68 2.67 2.68 2.50 2.79 0.65", "O 94 (Ga3) 2.70 6.20 6.05 5.71 6.28 0.18", "O 91 (GaZn3) 2.77 4.27 4.59 4.22 4.77 0.39", "O 108 (GaZn3) 2.82 -3.14 -3.15 -3.01 -3.30 0.51", "O 106 (GaZn3) 2.83 -2.32 -2.21 -2.14 -2.27 0.65", "O 114 (Ga2Zn) 2.96 4.26 3.51 3.22 3.65 0.76", "O 112 (Ga2Zn2) 2.97 4.00 2.79 -2.61 2.94 0.98", "Zn 59 (4 O) 3.00 44.3 46.6 47.5 46.9 0.32", "O 86 (Zn4) 3.28 2.05 2.25 2.06 2.33 0.22", "Zn 54 (4 O) 3.39 -19.3 17.6 17.8 18.3 0.94", "Ga 3 (4 O) 3.41 -19.7 -20.6 -20.8 -21.4 0.93", "Ga 5 (4 O) 3.60 11.7 14.3 14.3 14.8 0.40", "Zn 20 (4 O) 3.69 28.3 26.1 26.7 26.5 0.76", "O 142 (GaZn3) 3.74 -2.39 -2.32 -2.17 -2.46 1.00", "Zn 42 (5 O) 3.90 22.8 -18.0 -18.3 -18.5 0.91", "Zn 24 (4 O, was 5 O) 3.92 -32.5 -33.4 -33.7 -35.2 0.40"]}, "run_times": ["r²SCAN ground state, with core levels and field gradients, in VASP, 2 runs (149 to 150 atoms): 329 to 434 s each on 16 vCPUs (AMD EPYC).", "LAK ground state, with core levels and field gradients, in VASP (149 atoms): 481 s on 16 vCPUs (AMD EPYC).", "HSE06 ground state, with core levels and field gradients, in VASP (149 atoms): 2,923 s on 16 vCPUs (Intel Xeon)."]}